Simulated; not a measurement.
{"material": "amorphous SiO₂/largely crystalline HfO₂ with an oxide layer of 75% Tb and 25% Mg", "family": "dipole layers between amorphous silica and largely crystalline hafnia", "design": {"dopant": "Tb", "codopant": "Mg", "share": 25}, "added_cations_1e14_per_cm2": {"Mg": 1.81, "Tb": 5.44}, "method": "Learned potentials made this structure. NEP89 quenched the two films, and PET-MAD relaxed them, and then, with every mass set to 25 u, melted the middle of the stack at 5000 K, held it at 3200 K for 4.5 ps, cooled it to 1400 K in 9 ps and then to 100 K, and relaxed it. r²SCAN in our DFT code at 500 eV (PAW, Γ point, dipole correction) then relaxed it for up to 12 steps, towards 0.12 eV/Å. Atoms tagged 0 stayed where the potentials put them, and those tagged 2 moved as one body. The undoped stacks' and crystalline oxides' values were calculated beforehand in our DFT code, with the same PAW files. A threshold shift is the vacuum step of a blank, which is the same stack with a layer of HfO₂, less this stack's. The learned potential is poor for open 4f shells, so it melted Y in place of Tb, and only the DFT relaxation tells the two apart. There Tb is trivalent, with its 4f electrons held in the core, so their levels are left out of the gap.", "check_against_measurements": "This method missed its check: for six elements, differences between mean shifts were 0.32 V off, where 0.25 was allowed and predicting no change gives 0.44. That supports a large change's direction, and not its size. The other quantities are unchecked. No measured shift was compared for Tb.", "limits": "There is no silicon channel, gate metal or fixed charge, and the layer was put at the interface by hand. The potentials have no explicit long-range electrostatics. PET-MAD's energies favour large dipoles more than r²SCAN's do, so it probably exaggerates differences between layers. The slab's free faces can set its gap. The melt's height is fixed by an assumed volume for each oxide, which the added thickness mostly repeats.", "note": "This is one small glass. Its step scatters from glass to glass by 0.6 to 1.2 V, depending on the layer, so only the mean of many is a prediction. A state's shares are as our DFT code divides it among the atoms, and another division would give other shares.", "caution": "Some of these results are doubtful; see the notes after them.", "zero_of_the_shifts": "The blank only adds HfO₂ to HfO₂, which should shift nothing, yet its vacuum step lies 0.26 ± 0.05 V from that of the stack with no layer, for an unknown cause. So the zero of these shifts is unsure by about that much, and those from the blank were mostly more negative than the measured ones.", "threshold_shift_of_all_cells_V": {"mean": -0.389, "standard_error": 0.071, "cells": 128, "mean_from_the_stack_with_no_layer": -0.124}, "r2SCAN": {"vacuum_step_hafnia_less_silica_eV": -1.423, "slab_gap_eV": 4.154, "highest_filled_state_shares": {"O": 0.94, "Si": 0.05, "Hf": 0.0, "Tb": 0.0, "Mg": 0.01}, "lowest_empty_state_shares": {"O": 0.39, "Si": 0.0, "Hf": 0.61, "Tb": 0.0, "Mg": 0.0}, "threshold_shift_V": -0.195, "largest_force_left_eV_per_angstrom": 0.063, "dopants": {"Mg": {"effective_coordination_number": 3.48, "oxygen_bond_angstrom": 1.995, "share_of_its_oxygens_on_Si": 0.62, "share_of_its_oxygens_on_Hf": 0.5}, "Tb": {"effective_coordination_number": 5.91, "oxygen_bond_angstrom": 2.31, "share_of_its_oxygens_on_Si": 0.47, "share_of_its_oxygens_on_Hf": 0.6}}, "Si_O_Si_bridges": 40, "oxygens_on_one_Si": 16, "O_O_bonds": 0}, "structure_from_the_learned_potentials": {"cell_angstrom": [10.5, 10.5, 29.0], "elements": "O O O O Si O Si O O O O O Si O O Si Si Si O Si Si O O O Si O Si O O Si O O O Si O O O O O Si Si O O Si O O O O O Si Si O O O O O O Si Si O Si O O O Si Si O O Si O O Si O O Hf Hf O O O O O O O O O Hf Hf O Hf O Hf Hf Hf Hf O O Hf O Hf O O O O O O O O Hf Hf O Hf Hf Hf O O O Hf O O O O O O Hf O Hf O O O O O O Hf Hf O O O Hf O O O O Hf Hf O Tb O O Tb O O Mg Tb Tb O Tb O Tb O O O O Mg", "tags": "1011000011011110101110010000111011011111000100010111010000001110010100101121121211222112121112222122121112122222112222212112111112122121111222121111111111111111111", "positions_angstrom": [[4.249, 8.675, 9.905], [8.443, 6.073, 8.026], [7.682, 5.084, 10.214], [0.734, 9.294, 10.371], [9.724, 2.888, 8.508], [2.887, 0.908, 8.212], [4.263, 3.494, 7.18], [10.034, 6.24, 6.016], [9.587, 0.362, 11.791], [2.609, 2.269, 13.232], [4.219, 4.968, 6.513], [9.733, 8.518, 12.495], [3.463, 1.818, 9.433], [5.266, 6.233, 10.423], [1.037, 6.632, 13.178], [7.697, 0.242, 6.037], [1.878, 2.922, 11.942], [8.454, 5.959, 6.393], [8.141, 2.591, 11.999], [2.402, 6.131, 12.455], [6.641, 5.869, 11.185], [3.634, 6.554, 8.375], [2.22, 6.694, 6.21], [2.418, 2.229, 10.603], [1.938, 1.7, 7.126], [7.77, 4.581, 5.803], [6.352, 8.117, 6.297], [4.83, 7.526, 6.153], [9.857, 6.603, 10.394], [5.039, 9.921, 10.583], [9.039, 4.791, 13.238], [3.028, 2.708, 6.424], [8.893, 8.895, 9.267], [9.039, 5.61, 9.457], [8.655, 2.882, 7.32], [9.309, 1.915, 9.743], [7.342, 7.161, 11.833], [3.574, 6.183, 13.591], [4.615, 0.888, 10.065], [9.475, 1.935, 11.346], [7.491, 9.409, 8.68], [9.236, 10.458, 5.594], [0.541, 7.594, 8.111], [5.823, 10.28, 16.285], [6.641, 9.567, 5.565], [3.904, 3.24, 8.772], [10.012, 4.357, 9.142], [6.639, 9.794, 10.048], [6.643, 8.289, 7.88], [3.966, 7.056, 9.907], [7.716, 3.908, 12.873], [1.484, 10.023, 12.913], [7.672, 0.173, 7.672], [4.796, 9.616, 15.209], [0.144, 10.117, 7.879], [0.609, 8.67, 5.71], [5.844, 3.1, 7.009], [0.024, 8.908, 8.959], [0.727, 7.261, 6.511], [7.322, 1.73, 5.485], [7.774, 8.534, 15.236], [2.244, 4.494, 12.174], [2.783, 6.789, 11.01], [1.306, 0.767, 5.954], [0.179, 10.134, 6.248], [0.268, 9.622, 11.934], [0.671, 2.4, 7.926], [9.32, 8.455, 15.86], [3.73, 6.478, 6.777], [7.495, 7.1, 5.751], [5.107, 9.918, 12.188], [7.357, 3.101, 6.392], [9.237, 5.536, 16.153], [0.792, 4.378, 14.945], [7.313, 6.98, 23.087], [1.065, 3.382, 19.249], [10.102, 8.708, 19.83], [8.461, 1.731, 23.514], [10.178, 3.585, 17.914], [8.787, 3.482, 21.702], [7.724, 3.634, 17.105], [7.878, 7.154, 18.387], [3.211, 5.227, 23.512], [0.813, 3.478, 21.509], [0.774, 8.73, 23.467], [1.026, 10.383, 19.414], [9.416, 3.785, 15.22], [8.462, 8.729, 23.515], [6.097, 3.417, 19.443], [6.062, 3.483, 21.502], [1.138, 7.022, 19.453], [3.341, 1.627, 17.162], [8.921, 5.281, 18.167], [7.314, 3.481, 23.088], [3.217, 8.734, 23.511], [6.021, 8.732, 23.456], [4.653, 8.733, 21.981], [7.385, 3.356, 14.38], [9.905, 8.731, 21.992], [3.216, 1.731, 23.511], [2.238, 0.572, 15.888], [3.532, 3.481, 21.694], [2.147, 8.735, 19.272], [4.966, 3.292, 17.767], [2.662, 6.16, 16.311], [3.537, 6.981, 21.702], [10.268, 1.721, 19.831], [4.652, 1.733, 21.981], [7.316, 10.479, 23.088], [0.772, 1.732, 23.469], [9.904, 1.732, 21.994], [2.066, 3.479, 23.092], [6.071, 0.124, 19.427], [2.145, 1.52, 18.88], [8.786, 6.984, 21.696], [6.016, 5.232, 23.459], [2.066, 6.981, 23.092], [6.063, 6.979, 21.5], [0.815, 6.984, 21.508], [4.786, 5.224, 19.774], [3.536, 10.484, 21.695], [2.18, 5.268, 19.128], [5.36, 8.713, 19.81], [2.071, 10.48, 23.093], [7.886, 10.107, 18.72], [6.093, 3.129, 15.936], [6.93, 9.085, 16.591], [5.044, 6.686, 17.595], [7.304, 1.898, 19.378], [0.769, 5.235, 23.46], [4.836, 1.716, 19.938], [8.459, 5.234, 23.511], [4.65, 5.23, 21.983], [3.701, 5.106, 17.734], [6.02, 1.734, 23.455], [7.325, 5.02, 19.413], [10.174, 5.283, 19.855], [9.066, 8.7, 17.964], [4.876, 4.774, 15.648], [8.789, 10.481, 21.702], [0.815, 10.48, 21.512], [6.064, 10.48, 21.502], [6.078, 6.847, 19.301], [9.9, 5.234, 21.987], [6.41, 4.702, 12.339], [7.658, 9.258, 12.143], [7.697, 9.714, 14.169], [4.91, 0.157, 17.646], [2.949, 4.05, 14.691], [0.274, 2.718, 11.917], [4.285, 2.165, 15.361], [9.7, 6.553, 12.277], [8.856, 1.666, 17.889], [0.616, 6.519, 15.535], [2.472, 3.463, 17.192], [3.379, 0.286, 13.86], [6.675, 1.163, 16.169], [4.899, 6.981, 15.29], [9.687, 1.88, 15.746], [10.428, 10.342, 17.674], [6.989, 7.204, 14.817], [0.02, 7.014, 17.812], [0.326, 0.356, 15.778]]}, "structure_after_r2SCAN": {"cell_angstrom": [10.5, 10.5, 29.0], "elements": "O O O O Si O Si O O O O O Si O O Si Si Si O Si Si O O O Si O Si O O Si O O O Si O O O O O Si Si O O Si O O O O O Si Si O O O O O O Si Si O Si O O O Si Si O O Si O O Si O O Hf Hf O O O O O O O O O Hf Hf O Hf O Hf Hf Hf Hf O O Hf O Hf O O O O O O O O Hf Hf O Hf Hf Hf O O O Hf O O O O O O Hf O Hf O O O O O O Hf Hf O O O Hf O O O O Hf Hf O Tb O O Tb O O Mg Tb Tb O Tb O Tb O O O O Mg", "tags": "1011000011011110101110010000111011011111000100010111010000001110010100101121121211222112121112222122121112122222112222212112111112122121111222121111111111111111111", "positions_angstrom": [[4.244, 8.661, 9.868], [8.443, 6.073, 8.026], [7.678, 5.02, 10.17], [0.742, 9.284, 10.388], [9.724, 2.888, 8.508], [2.887, 0.908, 8.212], [4.263, 3.494, 7.18], [10.034, 6.24, 6.016], [9.506, 0.256, 11.743], [2.68, 2.125, 13.04], [4.219, 4.968, 6.513], [9.714, 8.411, 12.456], [3.433, 1.82, 9.425], [5.263, 6.184, 10.365], [1.079, 6.512, 13.089], [7.697, 0.242, 6.037], [1.821, 2.807, 11.855], [8.454, 5.959, 6.393], [8.065, 2.474, 11.871], [2.409, 5.946, 12.355], [6.625, 5.798, 11.133], [3.634, 6.554, 8.375], [2.22, 6.694, 6.21], [2.254, 2.135, 10.463], [1.938, 1.7, 7.126], [7.77, 4.581, 5.803], [6.352, 8.117, 6.297], [4.83, 7.526, 6.153], [9.836, 6.605, 10.345], [5.027, 9.913, 10.535], [9.067, 4.647, 13.002], [3.028, 2.708, 6.424], [8.889, 8.912, 9.29], [9.037, 5.605, 9.452], [8.655, 2.882, 7.32], [9.347, 1.863, 9.702], [7.319, 7.089, 11.756], [3.6, 5.855, 13.466], [4.562, 0.903, 10.109], [9.432, 1.826, 11.303], [7.491, 9.409, 8.68], [9.236, 10.458, 5.594], [0.541, 7.594, 8.111], [5.976, 9.876, 16.015], [6.641, 9.567, 5.565], [3.904, 3.24, 8.772], [10.012, 4.357, 9.142], [6.612, 9.827, 10.0], [6.643, 8.289, 7.88], [3.974, 7.037, 9.892], [7.696, 3.81, 12.754], [1.288, 9.998, 13.076], [7.672, 0.173, 7.672], [4.896, 9.272, 14.959], [0.144, 10.117, 7.879], [0.609, 8.67, 5.71], [5.844, 3.1, 7.009], [0.024, 8.908, 8.959], [0.727, 7.261, 6.511], [7.322, 1.73, 5.485], [7.801, 8.039, 15.046], [2.148, 4.382, 11.902], [2.813, 6.762, 10.995], [1.306, 0.767, 5.954], [0.179, 10.134, 6.248], [0.209, 9.552, 11.946], [0.671, 2.4, 7.926], [9.35, 7.887, 15.609], [3.73, 6.478, 6.777], [7.495, 7.1, 5.751], [5.133, 9.844, 12.128], [7.357, 3.101, 6.392], [9.336, 4.961, 15.924], [0.965, 4.113, 14.58], [7.461, 6.499, 22.788], [1.132, 2.952, 18.991], [10.243, 8.251, 19.534], [8.609, 1.25, 23.216], [10.264, 3.096, 17.64], [8.935, 3.001, 21.403], [7.627, 3.198, 17.197], [7.992, 6.68, 18.081], [3.359, 4.746, 23.214], [0.961, 2.997, 21.21], [0.922, 8.249, 23.169], [1.118, 9.947, 19.078], [9.67, 3.418, 14.778], [8.61, 8.248, 23.216], [6.342, 2.955, 19.12], [6.21, 3.002, 21.203], [1.29, 6.583, 19.167], [3.496, 1.246, 16.994], [9.005, 4.796, 17.958], [7.462, 2.999, 22.79], [3.365, 8.253, 23.212], [6.169, 8.251, 23.157], [4.801, 8.252, 21.683], [7.481, 3.166, 14.245], [10.053, 8.25, 21.694], [3.364, 1.25, 23.212], [2.399, 0.232, 15.696], [3.68, 2.999, 21.395], [2.255, 8.293, 18.92], [5.027, 2.81, 17.548], [2.769, 5.774, 16.157], [3.685, 6.5, 21.403], [10.387, 1.228, 19.531], [4.8, 1.251, 21.682], [7.464, 9.998, 22.789], [0.92, 1.251, 23.171], [10.052, 1.25, 21.695], [2.214, 2.998, 22.793], [6.213, -0.337, 19.147], [2.258, 1.105, 18.619], [8.934, 6.503, 21.398], [6.164, 4.75, 23.16], [2.214, 6.499, 22.794], [6.211, 6.498, 21.201], [0.963, 6.502, 21.209], [4.939, 4.745, 19.481], [3.684, 10.002, 21.396], [2.298, 4.804, 18.898], [5.483, 8.251, 19.546], [2.219, 9.999, 22.794], [8.024, 9.632, 18.419], [6.21, 2.744, 15.765], [6.934, 8.573, 16.392], [5.13, 6.285, 17.396], [7.477, 1.376, 19.193], [0.917, 4.754, 23.161], [4.992, 1.255, 19.63], [8.607, 4.752, 23.212], [4.798, 4.749, 21.685], [3.852, 4.672, 17.55], [6.168, 1.252, 23.156], [7.488, 4.635, 19.32], [10.317, 4.763, 19.576], [9.199, 8.234, 17.692], [5.042, 4.416, 15.521], [8.937, 9.999, 21.403], [0.963, 9.998, 21.214], [6.212, 9.999, 21.203], [6.229, 6.399, 19.05], [10.048, 4.753, 21.688], [6.38, 4.609, 12.265], [7.647, 9.175, 12.047], [7.661, 9.336, 14.122], [5.054, -0.244, 17.369], [3.121, 3.748, 14.57], [0.213, 2.542, 12.004], [4.469, 1.782, 15.095], [9.734, 6.463, 12.223], [8.952, 1.175, 17.556], [0.71, 6.173, 15.378], [2.613, 3.076, 16.853], [3.528, 0.119, 13.723], [6.872, 0.756, 15.981], [4.94, 6.682, 15.162], [9.832, 1.533, 15.362], [10.549, 9.882, 17.305], [7.033, 6.722, 14.593], [0.106, 6.523, 17.581], [0.53, 0.018, 15.212]]}, "notes_on_the_results": {"known_limit": "Where our DFT code holds a lanthanide's 4f shell in the core, it uses pslibrary's PAW files with an added f projector. That projector was set by agreement with VASP, so a repeat in VASP isn't wholly independent. "}, "run_times": ["melt and quench of 2 cells with the learned potential PET-MAD, 64 runs (163 atoms): 2,876 to 5,284 s each on 4 vCPUs (AMD EPYC, Intel Xeon).", "r²SCAN relaxation in our DFT code, 128 runs (163 atoms): 132 to 1,214 s each on 16 vCPUs (AMD EPYC, Intel Xeon).", "HSE06 single point in our DFT code, 4 runs (163 atoms): 536 to 1,090 s each on 16 vCPUs (AMD EPYC, Intel Xeon)."]}